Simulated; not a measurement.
{"formula": "CuHgPuO5", "space_group": "C2/c", "property": "magnetic ground state among collinear orders", "method": {"name": "r²SCAN+U (U = 3 eV on Cu)", "program": "dft", "known_error": "It can choose the wrong order, or give one to a crystal that really has none, and on three antiferromagnets of divalent Cu in our tests, r²SCAN with a U made the strongest coupling 1.3 to 1.9 times the measured one."}, "notes": ["The moments are spins alone, and a site's is that within a sphere whose radius is about 0.4 of its atom's shortest bond.", "A label such as O1 counts that element's sites, in the structure's order.", "The values with spin–orbit coupling rest on a further run, with no atom moved and the spins started along c. All the others leave it out. A small change in an actinide's spin doesn't show that the coupling matters little.", "A partly filled 5f shell has several states in r²SCAN, and a calculation can end in one that is up to 0.1 eV per atom above the lowest, with another gap and another ranking of the magnetic orders.", "The moments on plutonium are the spins alone, without the orbital moment, which opposes the spin and is usually as large or larger. The real moments on plutonium, and their order, may be quite different, or they may vanish.", "r²SCAN puts the filled 5f levels of plutonium too high and the empty ones too low, so the real gap may be much wider than r²SCAN's, as it was by 1.5 to 2 eV in our tests of three dioxides.", "With spin–orbit coupling a gap in r²SCAN+U is usually too narrow, so it needn't be nearer the real one than the gap without."], "caution": "Some of these results are doubtful; see the notes after them.", "values": {"magnetic_order": "ferrimagnetic", "kind_of_order_is_decided_in_this_method": true, "net_moment_μB_per_formula_unit": 1.0, "magnetisation_T": 0.096, "site_moments_μB": {"Cu": -0.68, "Pu": 1.81, "O1": -0.1, "O2": -0.13, "O3": -0.11}, "with_spin_orbit": {"sizes_of_spin_moments_μB": {"Cu": 0.67, "Pu": 1.67}, "net_spin_moment_μB_per_formula_unit": 0.91}, "without_it_on_the_same_k_points": {"sizes_of_spin_moments_μB": {"Cu": 0.68, "Pu": 1.81}, "net_spin_moment_μB_per_formula_unit": 1.0}, "list_of_orders": [{"order": "the ground state's order (spins opposed in all of the Cu–Pu pairs at 3.65 Å, all at 3.70 Å and none of the Pu–Pu pairs at 3.89 Å)", "energy_meV_per_magnetic_atom": -3.8}, {"order": "spins opposed in all of the Cu–Pu pairs at 3.65 Å, none at 3.70 Å and none of the Pu–Pu pairs at 3.89 Å", "energy_meV_per_magnetic_atom": -3.8}, {"order": "spins opposed in half of the Cu–Pu pairs at 3.65 Å, half at 3.70 Å and none of the Pu–Pu pairs at 3.89 Å", "energy_meV_per_magnetic_atom": -0.7}, {"order": "parallel spins", "energy_meV_per_magnetic_atom": 0}]}, "structure": {"cell": {"a": 6.558, "b": 10.621, "c": 7.569, "beta": 113.43}, "sites": [["Cu", "4e", 0, 0.0409, 0.25], ["Hg", "4e", 0, 0.4375, 0.25], ["Pu", "4c", 0.25, 0.25, 0], ["O", "4e", 0, 0.6768, 0.25], ["O", "8f", 0.0489, 0.1721, 0.0824], ["O", "8f", 0.2503, 0.4309, 0.16]], "relaxed_in": "r²SCAN+U (U = 3 eV on Cu)", "starting_structure": "a calculated one from the Alexandria database"}, "ground_state": {"method": "r²SCAN+U", "program": "dft", "energy_above_hull_meV_per_atom": 84}, "notes_on_the_results": {"notes": ["By their coarse meshes of k-points, the list's energies can be several meV off.", "Spins are opposed in all of the Cu–Pu pairs at 3.65 Å and in all at 3.70 Å. The pairs that O bridges at over 140° are Cu–O–Pu at 3.70 Å (147°), all opposed.", "This is the lowest state found from 12 collinear starts. The list's distances and energies, per Cu or Pu atom, are from rougher runs with fewer k-points, on the structure relaxed from parallel spins. With the two compared states relaxed and with the full k-points, this state lies 8.6 meV per Cu or Pu atom below parallel spins. The list leaves out further states, from +2.0 up.", "The electrons with a U may settle in several states, and this is the lowest that a search found in this cell."]}}